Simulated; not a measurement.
{"formula": "Ti4AlSiN2", "space_group": "P-6m2", "property": "relaxed structure and formation energy", "method": {"name": "r²SCAN", "program": "dft", "known_error": "On compounds other than oxides and halides in our tests, it missed measured formation enthalpies by 0.06 eV per atom and volumes by 1.6% on average. Its competing phases and elements may have used any of our builds. Put on one zero, their energies agreed within 0.13 meV per atom in nine of ten, but about one magnetic run in fifty ended in another state."}, "notes": ["A learned potential took the relaxation's first steps, and DFT finished it. No distortion of lower symmetry was looked for, except any that an order of spins or orbitals brings, so the crystal may be unstable against one.", "The hull is built from a list of measured and predicted phases of these elements, in the same method. Most of those were relaxed by a learned potential and then loosely by DFT, which in a few left the potential's cell as it was.", "In our tests the cohesive energies of 22 transition metals missed by 0.4 eV per atom on average, and a compound carries its elements' errors in proportion.", "The states at the Fermi level are averaged over about 0.1 eV.", "A label such as Ti1 counts that element's sites, in the structure's order.", "Our list of phases has no other structure of this formula, so none was compared."], "structure": {"cell": {"a": 2.977, "c": 13.187}, "sites": [["Ti", "2g", 0, 0, 0.3476], ["Ti", "2h", "1/3", "2/3", 0.1696], ["Al", "1a", 0, 0, 0], ["Si", "1d", "1/3", "2/3", 0.5], ["N", "2i", "2/3", "1/3", 0.2572]], "relaxed_in": "r²SCAN", "before_relaxation": {"source": "a calculated one from the Open Quantum Materials Database", "space_group": "P-6m2", "cell": {"a": 2.982, "c": 13.209}, "sites": [["Ti", "2g", 0, 0, 0.3471], ["Ti", "2h", "1/3", "2/3", 0.1681], ["Al", "1a", 0, 0, 0], ["Si", "1d", "1/3", "2/3", 0.5], ["N", "2i", "2/3", "1/3", 0.2561]]}}, "values": {"formation_energy_eV_per_atom": -1.298, "energy_above_hull_meV_per_atom": 52, "cohesive_energy_eV_per_atom": 5.87, "band_gap_eV": 0.0, "states_at_fermi_level_per_eV_per_atom": 0.46, "unenhanced_sommerfeld_coefficient_mJ_per_K2_per_mol_of_atoms": 1.08, "density_g_per_cm3": 4.5, "volume_Å3_per_atom": 12.65, "magnetic_order": "none", "dimensions_of_bonding": 3, "is_polar": false, "nearest_neighbours_Å": {"Ti–N": 2.07, "Ti–Si": 2.64, "Ti–Al": 2.82}, "neighbours": {"Ti1": "3 N at 2.09 Å, 3 Si at 2.64 Å and 9 Ti (3 at 2.91 and 6 at 2.98 Å)", "Ti2": "3 N at 2.07 Å, 3 Al at 2.82 Å and 9 Ti (3 at 2.91 and 6 at 2.98 Å)", "Al": "6 Ti at 2.82 Å and 6 Al at 2.98 Å [anticuboctahedron]", "Si": "6 Ti at 2.64 Å", "N": "6 Ti (3 at 2.07 and 3 at 2.09 Å) [NTi₆ octahedron]"}, "shortest_distances_of_other_pairs_Å": {"Si–Si": 2.98}, "lowest_mixture_of_other_formulas": [{"formula": "AlTi4N3", "space_group": "P6_3/mmc", "share_of_atoms": 0.548, "formation_energy_eV_per_atom": -1.639, "structure_is_from": "the Materials Project"}, {"formula": "Ti5Si3N", "space_group": "P6_3/mcm", "share_of_atoms": 0.375, "formation_energy_eV_per_atom": -1.096, "structure_is_by_analogy": true}, {"formula": "TiAl3", "space_group": "I4/mmm", "share_of_atoms": 0.071, "formation_energy_eV_per_atom": -0.44}, {"formula": "AlN", "space_group": "P6_3mc", "share_of_atoms": 0.006, "formation_energy_eV_per_atom": -1.631, "structure_is_from": "the Materials Project"}], "energy_above_that_mixture_meV_per_atom": 52}, "notes_on_the_results": {"notes": ["Through its 3 N, each Ti shares edges with 3 Ti, and corners with 9 Ti (Ti–N–Ti 91 to 179°). That count leaves out Al and Si.", "The formation energy is relative to ω-Ti (lower in r²SCAN than its usual form), fcc Al, diamond Si and N₂ molecules.", "No lower state came from starting with parallel spins."]}, "run_times": {"relaxation_and_ground_state": ["The learned potential PET-MAD, first guess at the structure, which DFT may not use (8 atoms): 16 s on 4 vCPUs (AMD EPYC).", "r²SCAN single point, 5 runs (8 atoms): from 6 s (432 k-points, light settings) to 13 s (1,156 k-points) on 4 vCPUs (AMD EPYC), summing to 50 s.", "r²SCAN relaxation (8 atoms, 432 k-points, 7 steps): 18 s on 4 vCPUs (AMD EPYC).", "r²SCAN relaxation (8 atoms, 1,156 k-points, 7 steps): 12 s on 16 vCPUs (AMD EPYC).", "r²SCAN single point with band energies (8 atoms, 507 k-points, bands at 174 k-points): 14 s on 4 vCPUs (AMD EPYC).", "Together these used 9.7 vCPU-minutes."]}}